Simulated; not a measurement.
{"formula": "Nb2C", "space_group": "P-31m", "property": "vacancy", "of": {"defect": "Nb vacancy", "charge": 0}, "method": {"name": "r²SCAN supercell, relaxed in a fixed cell", "program": "dft", "known_error": "In 25 pure metals the vacancy's energy was 0.3 eV from the measured one on average and up to 1.1 eV off; no alloy or metallic compound was checked, and of magnetic compounds only two oxides, whose O vacancies were 0.3 and 0.9 eV too high."}, "notes": ["It is in a supercell of 54 atoms that repeats every 9.4 Å.", "In the compound the chemical potential of Nb is at most its element's, and wherever it is lower, the vacancy costs less by as much."], "caution": "The crystal's structure or ground state is in some doubt; see the notes after the results.", "values": {"formation_energy_with_its_atom_put_in_its_element_eV": 4.87, "the_same_with_no_atom_moved_eV": 5.21, "element_as": "bcc Nb (space group Im-3m)", "change_of_net_moment_muB": 0.0}, "structure": {"cell": {"a": 5.431, "c": 4.949}, "sites": [["Nb", "6k", 0.3376, 0, 0.2491], ["C", "1a", 0, 0, 0], ["C", "2d", "1/3", "2/3", 0.5]], "relaxed_in": "r²SCAN", "starting_structure": "a calculated one from the Materials Cloud three-dimensional crystals database, as copied in the data set Massive Atomic Diversity"}, "ground_state": {"method": "r²SCAN", "program": "dft", "energy_above_hull_meV_per_atom": 21, "magnetic_order": "none"}, "notes_on_the_results": {"notes": ["Relaxing moves the nearest atoms: 3 C by between 0.06 Å inwards and 0.05 Å outwards.", "A learned potential (PET-OMat) gave DFT its first guess, and found no other low minimum by pushing the atoms around this vacancy.", "The remaining notes are on the crystal's structure and ground state.", "The crystal lies 21 meV per atom above another structure of this formula, one from the Materials Project in space group Pnma."]}, "run_times": {"this_property": ["The learned potential PET-OMat, relaxations of a supercell with a vacancy (53 atoms, 1 defect position): 24 s on 16 vCPUs (Intel Xeon).", "r²SCAN relaxation in a fixed cell, 2 runs (3×3×3 k-mesh): 50 s (54 atoms, 5 steps) and 58 s (53 atoms, 6 steps) on 16 vCPUs (AMD EPYC).", "r²SCAN single point, 5 runs: from 41 s (53 atoms, 3×3×3 k-mesh) to 2.2 min (53 atoms, 180 k-points) on 16 vCPUs (AMD EPYC), summing to 6.2 min.", "r²SCAN single point (9 atoms, 162 k-points): 9 s on 4 vCPUs (AMD EPYC).", "Together these used 2.2 vCPU-hours.", "Its runs, timed or not, include those on the perfect crystal, but not any shared ones behind its element's energy."]}}